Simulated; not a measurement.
{"formula": "Ag15In4Al", "space_group": "P4/mmm", "property": "plasma frequency and Fermi velocity", "method": {"name": "r²SCAN", "program": "The DFT code and BoltzTraP2 26.3.1", "known_error": "In our tests on 28 metals, its plasma frequencies missed the measured ones by 13% in the median and were mostly too high, most of all in the magnets Fe and FeSn, at 1.7 and 2.6 times the measured."}, "notes": ["BoltzTraP2 interpolated the bands from 14309 irreducible k-points. The sums over the Fermi surface are at 300 K, without spin–orbit coupling. The plasma frequency is Drude's, unscreened. All electrons are taken to have one mean free path λ, which isn't calculated. Correlations that make electrons heavier are left out."], "values": {"plasma_frequency_eV": 7.73, "rms_fermi_velocity_1e5_m_per_s": 12.0, "resistivity_times_mean_free_path_1e-16_ohm_m2": 10.4, "lowest_plasma_frequency_eV": 7.46, "highest_plasma_frequency_eV": 7.86, "resistivity_times_mean_free_path_along_best_axis_1e-16_ohm_m2": 9.96, "resistivity_times_mean_free_path_along_worst_axis_1e-16_ohm_m2": 11.2}, "structure": {"cell": {"a": 4.159, "c": 20.814}, "sites": [["Ag", "1a", 0, 0, 0], ["Ag", "2e", 0, 0.5, 0.5], ["Ag", "2g", 0, 0, 0.1951], ["Ag", "2g", 0, 0, 0.3984], ["Ag", "4i", 0, 0.5, 0.0934], ["Ag", "4i", 0, 0.5, 0.2967], ["In", "2h", 0.5, 0.5, 0.1952], ["In", "2h", 0.5, 0.5, 0.3983], ["Al", "1c", 0.5, 0.5, 0]], "relaxed_in": "r²SCAN", "starting_structure": "a calculated one from the Alexandria database"}, "ground_state": {"method": "r²SCAN", "program": "dft", "energy_above_hull_meV_per_atom": 20, "magnetic_order": "none"}, "notes_on_the_results": {"notes": ["The plasma frequency is 7.86 eV in the ab plane and 7.46 along c, with a root mean square of 7.73. On their own k-mesh, these sums have 0.29 states per eV and atom at the Fermi level.", "The resistivity times λ is 9.96 × 10⁻¹⁶ Ω m² in the ab plane and 11.2 along c, with a harmonic mean of 10.4."]}, "run_times": {"this_property": ["r²SCAN single point with band energies, 67 runs (20 atoms, 128 k-points): from 11 s (bands at 40 k-points) to 91 s (bands at 462 k-points) on 16 vCPUs, summing to 53 min.", "BoltzTraP2, band interpolation and Boltzmann transport, 6 runs (20 atoms, 13 bands): from 14 s (40 irreducible k-points) to 66 s (2,645 irreducible k-points) on 4 vCPUs (Intel Xeon), summing to 2.8 min.", "BoltzTraP2, band interpolation and Boltzmann transport, 2 runs (20 atoms, 13 bands): 4.9 min (7,245 irreducible k-points) and 26 min (14,309 irreducible k-points) on 32 vCPUs (AMD EPYC).", "Together these used 31 vCPU-hours."]}}